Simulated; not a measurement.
{"property": "XPS core-level shifts at a defect", "host": "wurtzite GaN", "formula": "GaN", "space_group": "P6_3mc", "defect": "In on a site of Ga next to Sn on a site of Ga", "symbol": "In_Ga–Sn_Ga(+1)", "charge": 1, "series": ["Core-level shifts of In in wurtzite GaN", "Core-level shifts of Sn in wurtzite GaN", "Core-level shifts of the host's atoms around a guest on a site of Ga next to Sn on a site of Ga in wurtzite GaN"], "method": "Every value is calculated by DFT, and not measured, in the plane-wave PAW program VASP 6.6.1. The cell has 156 sites, on a lattice from r²SCAN in our DFT code, with one mean-value k-point, a cutoff of 410 eV, a finer grid for the density than usual and the PAW files Ga_d_GW, In_d, N and Sn_d. The start is the lowest state of this charge in an earlier search of many sites, shapes and spins, in r²SCAN and HSE06. Its relaxation is in the meta-GGA r²SCAN, as a closed shell. That state's bonds, charges and core levels are used to choose at most three atoms, within 5.5 Å of the defect. On that structure, r²SCAN, the screened hybrid HSE06 and the GGA PBEsol give each one's binding energy as the difference of two total energies (ΔSCF), without and with a whole core hole. Its electron leaves the cell, the valence electrons relax, and the atoms and the other core electrons are held. The hole has no spin, and there is no spin–orbit coupling. Such an energy holds a constant of the PAW file, so only its shift is given, from a reference in the same supercell. Our own code aligns each cell with the perfect one by its far atoms' core levels, and takes out the potential of a charged defect's images, as Kumagai and Oba's point charges (Phys. Rev. B 89, 195205) in the crystal's calculated static permittivity. Bader charges are from critic2, with the smooth valence density summed in the whole density's basins, so they can differ from all-electron ones. The warm-ups start from neutral atoms' density, which in a charged cell draws a harmless warning from VASP's mixer (BRMIX).", "definitions": "A positive shift is to a higher binding energy. It's that between two peaks of one sample, with one Fermi level, in the limit of few defects. A defect that moves the Fermi level also moves all the peaks together, which isn't counted. A charged defect's own potential is counted, with no screening by free carriers or by a nearby defect of the other sign. The initial-state part is from the Kohn–Sham core level in the ground state, and the screening part is the rest, which is negative where the electrons screen the hole better than at the reference. The final state is the one that an SCF with a closed shell reached, and there are no satellites, widths or intensities. Few atoms lie beside a dilute defect, so a shift doesn't show that its peak could be seen. A small v is a vacancy.", "lab_check": "This method missed its lab check, whose mark was a mean miss of 25%. On 36 shifts of a host's atom with one or two known bonds changed, r²SCAN's mean miss was 0.63 eV, or 56% of the measured shifts' mean size (59% in HSE06 and 52% in PBEsol). Of the 34 that were measured at 0.3 eV or more, it gave 33 the right sign and 1 almost no shift, but it gave the smaller shift of Si–H in silicon the wrong sign. All are lines of O, C, Si, Ge or As, so no metal's line was checked, and none was measured at a lone defect in a bulk crystal. They are of the same bond at a surface, at an interface or in a film, where its strain, screening and charge differ. Our shift was too large in 13 of the 14 where our defect was charged (mostly O–H), and too small in 15 of the 22 where it was neutral. On 6 shifts between two forms of a guest, mostly in heavily doped or implanted samples, r²SCAN's mean miss was 2.55 eV (89%), with every sign right. Most of that miss is from two shifts in SiO₂ between forms of opposite charge, which it made about 2.5 times too large.", "known_error": "In our tests in r²SCAN, a cell about twice as large moved 35 shifts at 16 charged defects by a mean 0.02 eV (1.5% of their mean size) and at most 0.08, and 12 shifts at 6 neutral ones by a mean 0.04 eV (6%) and at most 0.15, at a deep defect in silicon. A cutoff of 600 eV with harder PAW files for the light elements moved 20 shifts by a mean 0.01 eV (0.7%). Like atoms' core levels in the perfect cells differ by up to 0.04 eV, and mostly by under 0.01, so a shift of under 0.1 eV means little. Searching 61 defects again, with three times the random moves, found a lower state at 7 of their 183 stable charges (4%).", "lines": [{"line": "In 3d", "atom": "In1", "which": "the defect's own In", "neighbours_in_r²SCAN": "4 N at 2.09 to 2.13 Å", "Bader_charge_in_r²SCAN_e": 1.55, "against": "the line of In_Ga(0) in the same crystal", "shift_eV": {"r²SCAN": 0.45, "HSE06": 0.46, "PBEsol": 0.44}, "agreement_between_methods": "The three methods agree on the sign. They span 0.02 eV, or 4% of their mean size.", "parts_in_r²SCAN_eV": {"initial_state": 0.45, "screening": 0.0}, "alignment_and_images_included_in_r²SCAN_eV": 0.41, "reference_sites_in_r²SCAN": [{"neighbours": "4 N at 2.10 to 2.11 Å", "Bader_charge_e": 1.55}]}, {"line": "Sn 3d", "atom": "Sn2", "which": "the defect's own Sn", "neighbours_in_r²SCAN": "4 N at 2.04 to 2.05 Å", "Bader_charge_in_r²SCAN_e": 2.0, "against": "the line of Sn_Ga(+1) in the same crystal", "shift_eV": {"r²SCAN": -0.04, "HSE06": -0.04, "PBEsol": -0.04}, "agreement_between_methods": "The three methods agree that it's within 0.1 eV of zero. They span 0.00 eV.", "parts_in_r²SCAN_eV": {"initial_state": -0.05, "screening": 0.01}, "alignment_and_images_included_in_r²SCAN_eV": 0.06, "reference_sites_in_r²SCAN": [{"neighbours": "4 N at 2.04 to 2.05 Å", "Bader_charge_e": 2.0}]}, {"line": "N 1s", "atom": "N5", "which": "the N whose bonds the defect changes most, or one of several such, which is on or near a site of its own, 2.0 Å from the nearest part of the defect", "neighbours_in_r²SCAN": "2 Ga at 1.94 to 1.95 Å, 1 Sn at 2.04 Å and 1 In at 2.13 Å", "Bader_charge_in_r²SCAN_e": -1.59, "against": "the line of N in the perfect crystal", "shift_eV": {"r²SCAN": 0.57, "HSE06": 0.61, "PBEsol": 0.55}, "agreement_between_methods": "The three methods agree on the sign. They span 0.06 eV, or 10% of their mean size.", "parts_in_r²SCAN_eV": {"initial_state": 0.67, "screening": -0.1}, "alignment_and_images_included_in_r²SCAN_eV": 0.49, "reference_sites_in_r²SCAN": [{"neighbours": "4 Ga at 1.95 Å", "Bader_charge_e": -1.61}]}], "structure_in_r²SCAN": {"shape": "One In lies on a 4-fold site of Ga, with 4 N at 2.09 to 2.13 Å. One Sn lies on a 4-fold site of Ga, with 4 N at 2.04 to 2.05 Å. Those two atoms are 3.29 Å apart.", "largest_force_eV_per_Å": 0.03, "triplet_above_the_closed_shell_at_this_structure_and_k_point_eV": 3.05, "nearest_and_most_shifted_atoms": {"columns": "atom, x, y and z (Å from the defect's middle), Bader charge (e), and initial-state shift (eV; Ga 2p, In 3d, N 1s and Sn 3d) from its own site in the perfect crystal, or for one of the defect's own atoms from its reference", "rows": ["In1 -0.827 0.477 1.339 +1.55 +0.45", "Sn2 0.827 -0.477 -1.339 +2.00 -0.05", "N3 2.493 0.507 -1.976 -1.60 +0.78", "N4 0.805 -2.412 -1.976 -1.60 +0.78", "N5 0.929 -0.535 0.696 -1.59 +0.67", "N6 -0.869 0.502 -1.942 -1.60 +0.88", "N7 -0.790 0.455 3.431 -1.60 +0.21", "N8 -2.512 -0.539 0.608 -1.60 +0.25", "N9 -0.785 2.445 0.610 -1.60 +0.25", "N10 0.806 -0.464 -4.490 -1.62 +0.52", "Ga11 -2.402 -0.479 3.940 +1.62 +0.24", "Ga12 -0.786 2.318 3.942 +1.62 +0.24", "Ga13 -2.399 3.256 1.300 +1.62 +0.26", "Ga14 -4.023 0.448 1.300 +1.62 +0.25", "Ga15 2.429 0.474 -3.943 +1.62 +0.43", "Ga16 0.806 -2.339 -3.944 +1.62 +0.43", "Ga17 -0.812 0.473 -3.928 +1.62 +0.48", "Ga18 2.422 2.345 -1.287 +1.62 +0.45", "Ga19 -0.823 -3.266 -1.290 +1.62 +0.45"]}, "references": {"In_Ga(0)": "One In lies on a 4-fold site of Ga, with 4 N at 2.10 to 2.11 Å.", "Sn_Ga(+1)": "One Sn lies on a 4-fold site of Ga, with 4 N at 2.04 to 2.05 Å."}, "primitive_cell_Å": ["3.1839 0.0000 0.0000", "-1.5920 2.7574 0.0000", "0.0000 0.0000 5.1846"], "supercell_matrix": [[3, -1, 1], [-2, -3, 2], [1, -2, -2]], "nearest_image_Å": 12.6}, "run_times": ["r²SCAN relaxation in VASP, with core levels and a triplet's single point, 3 runs (156 atoms): 864 to 978 s each on 16 vCPUs (AMD EPYC, Intel Xeon).", "r²SCAN relaxation of the perfect cell in VASP, with core levels (156 atoms): 701 s on 16 vCPUs (AMD EPYC).", "r²SCAN single point in VASP, and its Bader charges in critic2, 4 runs (156 atoms): 422 to 690 s each on 16 vCPUs (AMD EPYC, Intel Xeon).", "r²SCAN single points without a core hole and with each, in VASP, from a semilocal warm-up, 4 runs (156 atoms): 970 to 2,785 s each on 16 vCPUs (AMD EPYC, Intel Xeon).", "HSE06 single point without a core hole, in VASP, from a semilocal warm-up, 4 runs (156 atoms): 2,152 to 3,034 s each on 16 vCPUs (AMD EPYC).", "HSE06 single point with a core hole, in VASP, from a semilocal warm-up, 6 runs (156 atoms): 1,786 to 3,708 s each on 16 vCPUs (AMD EPYC, Intel Xeon).", "PBEsol single points without a core hole and with each, in VASP, from a semilocal warm-up, 4 runs (156 atoms): 486 to 1,682 s each on 16 vCPUs (AMD EPYC).", "PBEsol single point without a core hole, in VASP, from a semilocal warm-up (156 atoms): 181 s on 16 vCPUs (Intel Xeon)."]}